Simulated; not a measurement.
{"formula": "SnH2F2", "space_group": "P2_1", "property": "band gap", "method": {"name": "HSE06, without phonons or spin–orbit coupling, but for the values that name the coupling", "program": "dft"}, "notes": ["HSE06's band edges were sought on its k-mesh, at points where the ground state's bands lie at or near their edges, and where its own levels pointed to a narrower gap. So a place that symmetry doesn't fix is usually taken from those bands, and is only rough.", "The change that spin–orbit coupling makes to the gap is from HSE06 made self-consistent with it.", "Coordinates of k are in the reciprocal axes of the conventional cell."], "caution": "The crystal's structure or ground state is in some doubt; see the notes after the results.", "structure": {"cell": {"a": 5.17, "b": 4.761, "c": 5.933, "beta": 103.29}, "sites": [["Sn", "2a", 0.1928, 0, 0.3297], ["H", "2a", 0.356, 0.519, 0.9984], ["H", "2a", 0.4775, 0.527, 0.0945], ["F", "2a", 0.1175, 0.1614, 0.6312], ["F", "2a", 0.4045, 0.6869, 0.5361]], "relaxed_in": "r²SCAN+rVV10", "starting_structure": "a calculated one from the Alexandria database"}, "values": {"band_gap_eV": 4.7, "gap_type": "indirect", "valence_top_at": "Γ", "conduction_bottom_at": "zone-boundary point k = (0.5, 0, −0.5)", "least_direct_gap_eV": 5.14, "least_direct_gap_at": "near k = (0.33, 0, −0.33)", "band_gap_with_spin_orbit_eV": 4.68, "least_direct_gap_with_spin_orbit_eV": 5.06}, "ground_state": {"method": "r²SCAN+rVV10", "program": "dft", "energy_above_hull_meV_per_atom": 22, "band_gap_eV": 4.06, "band_gap_with_spin_orbit_eV": 4.04, "magnetic_order": "none"}, "notes_on_the_results": {"notes": ["The remaining notes are on the crystal's structure and ground state.", "The crystal's relaxation moved far from the starting structure."], "on_the_method": {"known_error": "In our tests on ten ionic halides to which it gave 4 to 6 eV, HSE06 was 1.1 to 2.6 eV narrower than the measured band gap."}}, "run_times": {"this_property": ["HSE06 single point with band energies, 2 runs (10 atoms): 8 s (24 k-points, bands at 2 k-points) and 10 s (36 k-points, bands at 6 k-points) on 16 vCPUs (Intel Xeon).", "HSE06+SOC single point with band energies (10 atoms, 24 k-points, bands at 2 k-points): 23 s on 16 vCPUs (AMD EPYC).", "Together these used 11 vCPU-minutes."]}}